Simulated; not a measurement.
{"capacitor": "A film of tetragonal (P4mm) BaTiO₃ (001), 13 cation planes thick, ending in BaO, at the polar bulk's lattice, between RuO₂-ended SrRuO₃(001) electrodes", "model": "It's a periodic stack at 0 K, which starts as one domain with abrupt, coherent interfaces, though the search may move their outermost anions. One slab of the electrode joins the film's top to the next image's bottom, which shorts the capacitor. The cell's area is 15.7 Å², each plane has 1 of the film's cations, and the electrodes are strained onto it. All but three planes at each face of the film move sideways as one, so in its middle the octahedra can't tilt, nor the film polarise in its plane. Each electrode is centred on the fourfold axis of a simple perovskite's cell, and the stack is held to whatever symmetry it has.", "method": "Plane-wave PAW DFT in VASP 6.6.1 at 520 eV, with 6 irreducible k-points, Gaussian smearing of 0.15 eV and no spin. For each face the learned potential PET-MAD proposed structures, from the registries that keep a simple perovskite's fourfold axis, at one orientation of the electrode. The whole stack's atoms and its third cell vector were then relaxed in r²SCAN+rVV10, with PET-MAD proposing the steps. Every other method is a single point on that structure. A barrier is the distance from the Fermi level to the film's band edge, extrapolated to its outermost cations along the straight line of the electrostatic potential at its middle's atoms, whose slope is the field. In a polar (001) fluorite that line is fitted with a tail from each face, which falls to 31% a plane, so its field is the one that the middle would have without the faces' distortions. r²SCAN+rVV10's edges are those of a crystal that repeats the film's middle, on a Γ-centred mesh and without spin–orbit coupling. Each other method's edges are those, moved by its difference from r²SCAN+rVV10 in the bulk. r²SCAN+rVV10, PBEsol, LDA and RPBE, whose gaps are too small, are each self-consistent in the whole stack, as is TASK, whose gap is wider. The values with HSE06's edges keep r²SCAN+rVV10's potential and Fermi level in the stack. The polarisation is the Berry phase of the crystal that repeats the middle, and the displacement field adds the electrons' response to the film's field, by PBEsol's optical permittivity. A layer's offset is null where it lacks a fifth or more of the bulk's anions. A contact is a pair within 1.2 times the sum of its covalent radii, and isn't a bond where anions lie between two metals.", "known_errors": "These ideal interfaces miss our marks against measured ones, which are rough, oxidised and full of defects. Our 52 barriers with HSE06's edges are a mean of 0.6 eV (28%) off, counting three that we couldn't calculate as wholly wrong, and their changes between electrodes 0.47 eV (94%), with 71% of signs right. In GaN the Fermi level always came out too near the valence band, by up to 1.2 eV. In our own tests, HSE06 in the whole stack differed from its edges alone by a mean of 0.15 eV, and by up to 0.7 (25%). An electrode twice as thick moved two stacks' barriers by up to 0.07 eV (3%), and Quantum ESPRESSO matched VASP's PBEsol barriers to a mean of 0.01 eV (under 1%). The barriers' changes on switching also miss our mark. Eight are a mean of 0.7 eV (130%) from measured ones, which is worse than guessing no change. SrRuO₃'s screening length on BaTiO₃ is 2.1 and 3.4 times two measured ones. An electrode twice as thick moved two stacks' changes by 0.05 eV (14 and 10%). Faces of nearly the same energy can have very different barriers, and the search can miss a lower one. Between HfO₂, Hf₀.₅Zr₀.₅O₂ and ZrO₂ on one electrode, beyond the usual shift between those films, 30% of the barriers differed by over 0.25 eV (14% of their mean), and the worst by 2.5 eV, which can reverse the change on switching. So such a difference may come from the face that was found, and not from the film or electrode.", "numerical_checks": "The relaxation took 8 DFT points, and left a largest force of 0.012 eV/Å. A single point with spin ended with moments of up to 1.44 µB, on Ru, and an energy 1.172 eV a cell lower. A finer k-mesh moves PBEsol's barriers by up to 0.012 eV (0.7% of its gap), and the voltage across the film from -0.492 to -0.493 V (by 0%). Spin moves r²SCAN+rVV10's barriers by up to 0.101 eV (4.5% of its gap), and the voltage across the film from -0.547 to -0.517 V (by 5%).", "doubts": ["Some of these results are doubtful; see the notes after them."], "the_film's_bulk": {"lattice": "stress-free", "atoms_in_its_cell": 5, "that_cell's_r²SCAN+rVV10_edges_A": [3.965, 3.965, 4.061], "angles_deg": [90.0, 90.0, 90.0], "gaps_eV": {"r²SCAN+rVV10": 2.23, "PBEsol": 1.83, "LDA": 1.78, "RPBE": 1.91, "TASK": 2.62, "HSE06": 3.33}, "the_polar_phase's_r²SCAN+rVV10_polarisation_across_the_film_uC_per_cm2": 34.4, "its_PBEsol_optical_permittivity": 5.65}, "the_electrodes": {"crystal": "cubic perovskite SrRuO₃", "face": "RuO₂-ended SrRuO₃(001)", "r²SCAN+rVV10_bulk_a_b_c_A": [3.919, 3.919, 3.919], "principal_strains_to_fit_the_film_percent": [1.2, 1.2], "atomic_planes": 7, "atoms_in_its_first_plane": {"Ru": 1, "O": 2}}, "on_switching": {"about": "The downward state is the upward one inverted. Each electrode keeps one registry in both polarities, but its bonding can change. The effective screening length is ε₀ times the barrier's change over the displacement field's, and is negative where that bonding outweighs the imperfect screening.", "either_electrode": {"electron_barrier_with_the_polarisation_pointing_away_less_towards_it_eV": {"r²SCAN+rVV10": 0.55, "PBEsol": 0.49, "LDA": 0.5, "RPBE": 0.52, "TASK": 0.61, "the_methods_agree_in_sign": "yes", "PBEsol_on_a_finer_k-mesh": 0.49, "r²SCAN+rVV10_with_spin": 0.52}, "r²SCAN+rVV10_effective_screening_length_A": 0.178}}, "polarised_upwards": {"outcome": "It stays polar, with 43% of the bulk's polarisation across its middle.", "between_the_outermost_cation_planes_A": 24.05, "barriers_at_the_bottom_and_top_eV": {"HSE06's edges on r²SCAN+rVV10's line-up": {"for_electrons": [1.37, 0.82], "for_holes": [1.94, 2.48]}, "r²SCAN+rVV10": {"for_electrons": [0.98, 0.43], "for_holes": [1.22, 1.77]}, "PBEsol": {"for_electrons": [0.69, 0.19], "for_holes": [1.11, 1.6]}, "LDA": {"for_electrons": [0.65, 0.15], "for_holes": [1.09, 1.6]}, "RPBE": {"for_electrons": [0.77, 0.25], "for_holes": [1.11, 1.63]}, "TASK": {"for_electrons": [1.17, 0.57], "for_holes": [1.42, 2.03]}, "PBEsol_on_a_finer_k-mesh": {"for_electrons": [0.7, 0.2], "for_holes": [1.1, 1.59]}, "r²SCAN+rVV10_with_spin": {"for_electrons": [0.87, 0.36], "for_holes": [1.32, 1.84]}}, "upward_field_in_the_film_MV_per_cm": {"r²SCAN+rVV10": -2.3, "PBEsol": -2.0, "LDA": -2.1, "RPBE": -2.2, "TASK": -2.5}, "r²SCAN+rVV10_in_the_middle": {"upward_polarisation_of_its_structure_at_no_field_uC_per_cm2": 14.7, "upward_displacement_field_uC_per_cm2": 13.6, "strain_across_the_film_percent": -1.3}, "r²SCAN+rVV10_cation_planes_from_the_bottom": {"height_A": [0.0, 2.03, 4.0, 6.04, 8.0, 10.05, 12.01, 14.05, 16.02, 18.06, 20.02, 22.05, 24.05], "cations'_offset_above_their_layer's_anions_A": [0.01, 0.05, 0.05, 0.06, 0.04, 0.06, 0.04, 0.06, 0.04, 0.06, 0.04, 0.05, 0.08], "that_offset_in_the_bulk_A": [0.13, 0.14, 0.13, 0.14, 0.13, 0.14, 0.13, 0.14, 0.13, 0.14, 0.13, 0.14, 0.13], "states_at_the_Fermi_level_per_eV_and_cation": [0.024, 0.03, 0.00094, 0.0015, 2.3e-05, 5.3e-05, 2.6e-06, 0.00015, 2.1e-05, 0.0028, 0.00088, 0.045, 0.024], "cations'_mean_Bader_charge_e": [1.57, 2.3, 1.56, 2.31, 1.56, 2.31, 1.56, 2.31, 1.56, 2.31, 1.56, 2.29, 1.57]}, "r²SCAN+rVV10_interfaces": {"bottom": {"outermost_cations_to_the_electrode's_first_plane_A": 2.05, "that_plane's_buckling_A": 0.08, "outermost_non-metals'_heights_beyond_those_cations_A": {"O": [0.01]}, "contacts_from_the_film_to_the_electrode": [{"pair": "O–Ru", "per_nm2": 6.4, "shortest_and_mean_A": [1.99, 1.99]}, {"pair": "Ba–O", "per_nm2": 25.4, "shortest_and_mean_A": [2.87, 2.87]}, {"pair": "Ba–Ru", "per_nm2": 25.4, "shortest_and_mean_A": [3.44, 3.44]}, {"pair": "Ba–Sr", "per_nm2": 6.4, "shortest_and_mean_A": [3.96, 3.96]}], "Bader_charge_of_the_electrode's_nearer_half_e_per_nm2": -1.2, "outermost_non-metals'_mean_Bader_charges_e": {"O": -1.18}, "search": "Of 2 structures relaxed on PET-MAD, no other was distinct and low enough to try in DFT."}, "top": {"outermost_cations_to_the_electrode's_first_plane_A": 1.99, "that_plane's_buckling_A": 0.05, "outermost_non-metals'_heights_beyond_those_cations_A": {"O": [-0.08]}, "contacts_from_the_film_to_the_electrode": [{"pair": "O–Ru", "per_nm2": 6.4, "shortest_and_mean_A": [2.04, 2.04]}, {"pair": "Ba–O", "per_nm2": 25.4, "shortest_and_mean_A": [2.82, 2.82]}, {"pair": "Ba–Ru", "per_nm2": 25.4, "shortest_and_mean_A": [3.42, 3.42]}, {"pair": "Ba–Sr", "per_nm2": 6.4, "shortest_and_mean_A": [3.94, 3.94]}], "Bader_charge_of_the_electrode's_nearer_half_e_per_nm2": -1.66, "outermost_non-metals'_mean_Bader_charges_e": {"O": -1.19}, "search": "Of 2 structures relaxed on PET-MAD, no other was distinct and low enough to try in DFT."}}, "r²SCAN+rVV10_structure": {"formula": "Ba7O30Ti6Ru4Sr3", "cell_A": [[3.965, 0.0, 0.0], [0.0, 3.965, 0.0], [0.0, 0.0, 39.686]], "atoms_x_y_z_A": "O 0.00 1.98 -5.93; O 1.98 3.97 -5.93; Ru 1.98 1.98 -5.91; O 1.98 1.98 -3.99; Sr 0.00 3.97 -3.96; O 0.00 1.98 -2.08; O 1.98 3.97 -2.08; Ru 1.98 1.98 -1.99; O 1.98 1.98 -0.01; Ba 0.00 3.97 0.00; O 1.98 3.97 1.98; O 0.00 1.98 1.98; Ti 1.98 1.98 2.03; O 1.98 1.98 3.96; Ba 0.00 3.97 4.00; O 1.98 3.97 5.98; O 0.00 1.98 5.98; Ti 1.98 1.98 6.04; O 1.98 1.98 7.96; Ba 0.00 3.97 8.00; O 1.98 3.97 9.99; O 0.00 1.98 9.99; Ti 1.98 1.98 10.05; O 1.98 1.98 11.97; Ba 0.00 3.97 12.01; O 1.98 3.97 14.00; O 0.00 1.98 14.00; Ti 1.98 1.98 14.05; O 1.98 1.98 15.97; Ba 0.00 3.97 16.02; O 1.98 3.97 18.00; O 0.00 1.98 18.00; Ti 1.98 1.98 18.06; O 1.98 1.98 19.98; Ba 0.00 3.97 20.02; O 1.98 3.97 22.01; O 0.00 1.98 22.01; Ti 1.98 1.98 22.05; O 1.98 1.98 23.97; Ba 0.00 3.97 24.05; Ru 1.98 1.98 26.01; O 0.00 1.98 26.06; O 1.98 3.97 26.06; O 1.98 1.98 27.98; Sr 0.00 3.97 27.99; O 0.00 1.98 29.92; O 1.98 3.97 29.92; Ru 1.98 1.98 29.93; Sr 0.00 3.97 31.85; O 1.98 1.98 31.85"}}, "notes_on_the_results": {"doubts": ["In this stack, spin moves r²SCAN+rVV10's barriers by up to 0.101 eV (4.5% of its gap), and the voltage across the film from -0.547 to -0.517 V (by 5%).", "In this stack, in PBEsol, LDA and RPBE a band edge at a face is within 0.3 eV of the Fermi level or past it, which may pin those methods there."]}, "run_times": ["r²SCAN+rVV10 relaxation of the film's bulk crystal in VASP (5 atoms): 494 s on 32 vCPUs (AMD EPYC).", "r²SCAN+rVV10, PBEsol, LDA, RPBE, TASK band edges of the film's bulk crystal in VASP (5 atoms): 51 s on 32 vCPUs (AMD EPYC).", "HSE06 band edges of the film's bulk crystal in VASP (5 atoms): 881 s on 32 vCPUs (AMD EPYC).", "r²SCAN+rVV10 Berry phases and PBEsol optical permittivity of the film's bulk crystal in VASP (5 atoms): 1,003 s on 32 vCPUs (AMD EPYC).", "r²SCAN+rVV10 relaxation of an electrode's bulk crystal in VASP (5 atoms): 482 s on 16 vCPUs (AMD EPYC).", "search for an interface's structure with the learned potential PET-MAD, 2 runs (35 atoms): 36 to 38 s each on 8 vCPUs (AMD EPYC).", "first relaxation of a capacitor with the learned potential PET-MAD (50 atoms): 17 s on 8 vCPUs (Intel Xeon).", "r²SCAN+rVV10 relaxation of a capacitor in VASP, with steps from PET-MAD (50 atoms): 1,439 s on 32 vCPUs (AMD EPYC).", "r²SCAN+rVV10 single point of a capacitor in VASP, with Bader charges by critic2 (50 atoms): 307 s on 32 vCPUs (AMD EPYC).", "PBEsol, LDA, RPBE single points of a capacitor in VASP (50 atoms): 314 s on 32 vCPUs (AMD EPYC).", "PBEsol single point of a capacitor in VASP (50 atoms): 222 s on 32 vCPUs (AMD EPYC).", "r²SCAN+rVV10 single point of a capacitor with spin in VASP (50 atoms): 801 s on 32 vCPUs (AMD EPYC).", "TASK single point of a capacitor in VASP (50 atoms): 225 s on 32 vCPUs (AMD EPYC).", "r²SCAN+rVV10 band edges and Berry phase of a crystal that repeats the film's middle in VASP (5 atoms): 102 s on 32 vCPUs (AMD EPYC)."]}